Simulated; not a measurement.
{"formula": "SrCu2O3", "space_group": "Cmmm", "property": "surface energy and band edges", "of": {"face": "(1 1 1)", "termination": "O, with Cu at 0.42 Å beneath it as cut"}, "method": {"name": "r²SCAN on a slab, with HSE06 for the band edges that are marked so", "program": "dft", "known_error": "Magnets with a gap are untested, and on ten faces of other crystals ionisation energies were on average 0.8 eV too low in r²SCAN and 0.4 eV off in HSE06, and up to 1.7 and 1.1 too low."}, "notes": ["The slab was started in the crystal's magnetic order, and no other was tried at the face.", "The band edges are the crystal's own, and leave out the face's states in the gap.", "The moments are sizes, for each element's outermost atoms, however deep those lie. Each is within a sphere whose radius is about 0.4 of its atom's shortest bond, so a change in that bond at the face changes the value by that alone.", "The cut breaks 12.9 Sr–O (2.63 Å) and 6.4 Cu–O (1.96 Å) bonds per nm², for the two new faces together.", "The slab's atoms weren't shaken in DFT, so any distortion that orders the orbitals at the face may have been missed. In our tests with a U on six faces whose ions have a choice of orbitals, shaking lowered two surface energies, by 12 and 23%.", "The slab is bare and stoichiometric. A learned potential (PET-OMat) chose its cut and starting positions, from which r²SCAN relaxed it, with its middle held. A reconstruction may have been missed.", "The remaining notes are on the crystal's structure and ground state.", "The measured crystal that matches it was made under high pressure, and may be only metastable at normal pressure.", "r²SCAN can choose the wrong magnetic order, or give one to a crystal that really has none."], "caution": "The crystal's structure or ground state is in some doubt; see the notes after the results.", "structure": {"cell": {"a": 3.92, "b": 11.526, "c": 3.504}, "sites": [["Sr", "2a", 0, 0, 0], ["Cu", "4j", 0, 0.3347, 0.5], ["O", "2c", 0.5, 0, 0.5], ["O", "4j", 0, 0.1703, 0.5]], "relaxed_in": "r²SCAN", "starting_structure": "a calculated one from the Materials Project", "slab": {"atoms": 168, "thickness_A": 17.8, "surface_cell": {"a": 5.26, "b": 23.64, "gamma": 88.6}}}, "values": {"surface_energy_J_per_m2": 0.86, "ionisation_energy_eV": 4.71, "electron_affinity_eV": 3.61, "ionisation_energy_hse06_eV": 5.43, "electron_affinity_hse06_eV": 2.24, "gap_at_face_eV": 0.69, "filled_surface_states_above_valence_top_eV": 0.11, "empty_surface_states_below_conduction_bottom_eV": 0.3, "tensile_surface_stress_averaged_over_directions_N_per_m": 0.8, "outer_atoms_move_out_from_slab_middle_A": {"O": -0.25}, "moment_within_spheres_of_topmost_atoms_μB": {"Cu": 0.38}, "their_moment_within_spheres_in_the_crystal_μB": {"Cu": 0.51}}, "ground_state": {"method": "r²SCAN", "program": "dft", "energy_above_hull_meV_per_atom": 8, "magnetic_order": "antiferromagnetic"}, "notes_on_the_results": {"notes": ["The remaining notes are on the crystal's structure and ground state.", "The crystal's relaxation began in space group Pmmn with 12 atoms in the primitive cell, and ended within 0.03 Å of the higher symmetry of space group Cmmm.", "Without a U, the gap in r²SCAN of a compound with moments on an open d shell can be several times too narrow."]}, "run_times": {"this_property": ["The learned potential PET-OMat, first guess at the structure, which DFT may not use (24 atoms): 9 s on 4 vCPUs (Intel Xeon).", "The learned potential PET-OMat, screening and relaxations of candidate slabs, 4 runs: from 53 s (at most 96 atoms, 1 face) to 5.7 min (at most 181 atoms, 6 faces) on 16 vCPUs, summing to 12 min.", "r²SCAN relaxation in a fixed cell, 6 runs (spin-polarised, cell with vacuum): from 8.8 min (48 atoms, 8 k-points, 8 steps) to 65 min (120 atoms, 4 k-points, 7 steps) on 16 vCPUs (AMD EPYC), summing to 3.1 h.", "r²SCAN single point, 2 runs (12 k-points, spin-polarised, cell with vacuum): 9.7 min (120 atoms) and 1.8 h (168 atoms) on 32 vCPUs (AMD EPYC).", "r²SCAN single point, 9 runs (spin-polarised): from 21 s (24 atoms, 126 k-points) to 13 min (120 atoms, 6 k-points, cell with vacuum) on 16 vCPUs, summing to 47 min.", "r²SCAN single point (24 atoms, 42 k-points, spin-polarised): 64 s on 4 vCPUs (Intel Xeon).", "r²SCAN single point with band energies (168 atoms, 12 k-points, bands at 14 k-points, spin-polarised, cell with vacuum): 2.1 h on 32 vCPUs (AMD EPYC).", "r²SCAN single point with band energies (24 atoms, 32 k-points, bands at 1 k-point, spin-polarised): 52 s on 4 vCPUs (AMD EPYC).", "r²SCAN single point with band energies, 2 runs (spin-polarised, cell with vacuum): 14 min (120 atoms, 6 k-points, bands at 17 k-points) and 24 min (72 atoms, 18 k-points, bands at 18 k-points) on 16 vCPUs (AMD EPYC).", "HSE06 single point with band energies (24 atoms, 32 k-points, bands at 3 k-points, spin-polarised): 11 min on 16 vCPUs (Intel Xeon).", "HSE06 single point, 2 runs (4 k-points, spin-polarised, cell with vacuum): 94 min (72 atoms) and 8.0 h (120 atoms) on 32 vCPUs (Intel Xeon).", "HSE06 single point, unfinished (48 atoms, 8 k-points, spin-polarised, cell with vacuum): 10 h on 16 vCPUs (AMD EPYC).", "Together these used 675 vCPU-hours.", "These runs were for 3 cuts of its faces together."]}}